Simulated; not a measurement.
{"formula": "Tl3ScPu2Se6", "space_group": "C2/m", "property": "Bader charges", "method": {"name": "r²SCAN+rVV10, with Bader's analysis of the density", "program": "our DFT code", "known_error": "In our tests on over 100 crystals, our DFT code's and VASP's mean charges of an element differed by 0.01 e in the median, and by about 0.3 e at most, in perchlorates, where our DFT code's match a calculation with all the electrons."}, "notes": ["A Bader charge is not an oxidation state: in a salt it's usually smaller, and in an alloy it also counts how the atoms share the space.", "Our own script averages the atoms' charges, and gives any maximum of the density on a bond between two like atoms of a non-metal or metalloid to those atoms.", "The values leave out spin–orbit coupling.", "The remaining notes are on the crystal's structure and ground state.", "A partly filled 5f shell has several states in r²SCAN, and a calculation can end in one that is up to 0.1 eV per atom above the lowest, with another gap and another ranking of the magnetic orders.", "r²SCAN puts the filled 5f levels of plutonium too high and the empty ones too low, so the real gap may be much wider than r²SCAN's.", "With spin–orbit coupling a gap in r²SCAN+rVV10 is usually too narrow, so it needn't be nearer the real one than the gap without.", "r²SCAN+rVV10 can choose the wrong magnetic order, or give one to a crystal that really has none."], "caution": "The crystal's structure or ground state is in some doubt; see the notes after the results.", "values": {"mean_charges_e": {"Tl": 0.56, "Sc": 1.8, "Pu": 1.71, "Se": -1.15}, "mean_basin_volumes_Å3": {"Tl": 30.6, "Sc": 11.2, "Pu": 21.5, "Se": 32.5}}, "structure": {"cell": {"a": 7.204, "b": 12.441, "c": 7.981, "beta": 107.4}, "sites": [["Tl", "2a", 0, 0, 0], ["Tl", "4g", 0, 0.329, 0], ["Sc", "2d", 0, 0.5, 0.5], ["Pu", "4h", 0, 0.1661, 0.5], ["Se", "4i", 0.2534, 0, 0.7077], ["Se", "8j", 0.2253, 0.3422, 0.7024]], "relaxed_in": "r²SCAN+rVV10", "starting_structure": "a calculated one from the Alexandria database"}, "ground_state": {"method": "r²SCAN+rVV10", "program": "our DFT code", "energy_above_hull_meV_per_atom": 6, "magnetic_order": "antiferromagnetic"}, "notes_on_the_results": {"notes": ["The remaining notes are on the crystal's structure and ground state.", "The ground state's moments on plutonium are the spins alone, without the orbital moments that spin–orbit coupling brings. The real moments on plutonium, and their order, may be quite different, or they may vanish.", "In its magnetic order, a distortion shifts atoms by up to 0.02 Å, which is averaged out in the structure that is given.", "The ground state's band edges weren't searched for again with spin–orbit coupling, so its gap with that may be too wide."]}, "run_times": {"this_property": ["Our DFT code, r²SCAN+rVV10 single point with Bader charges (48 atoms, 48 k-points, spin-polarised): 37 min on 32 vCPUs (Intel Xeon)."]}}